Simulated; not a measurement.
{"formula": "Tb7FeI12", "space_group": "R-3", "property": "a calculation that gave no result", "of": {"calculation": "a calculation of field gradients", "settings": {"element": "I", "spin_orbit": false}}, "method": {"name": "a calculation of field gradients, for the crystal as relaxed in r²SCAN+rVV10", "program": "our DFT code"}, "notes": ["The remaining notes are on the crystal's structure and ground state.", "Tb is calculated as trivalent, with its 4f electrons held in the core, so their moment and levels are left out. Its PAW file is pslibrary's, regenerated with an added f projector that was set by agreement with VASP.", "The ground state leaves out spin–orbit coupling, which may narrow or close its gap.", "Without a U, the gap in r²SCAN+rVV10 of a compound with moments on an open d shell can be several times too narrow.", "r²SCAN+rVV10 can choose the wrong magnetic order, or give one to a crystal that really has none."], "caution": "The crystal's structure or ground state is in some doubt; see the notes after the results.", "structure": {"cell": {"a": 15.364, "c": 10.686}, "sites": [["Tb", "3a", 0, 0, 0], ["Tb", "18f", 0.0435, 0.1569, 0.3632], ["Fe", "3b", 0, 0, 0.5], ["I", "18f", 0.0168, 0.5872, 0.1616], ["I", "18f", 0.0509, 0.1815, 0.838]], "relaxed_in": "r²SCAN+rVV10", "starting_structure": "a calculated one from the Materials Project"}, "ground_state": {"method": "r²SCAN+rVV10", "program": "our DFT code", "energy_above_hull_meV_per_atom": 0, "magnetic_order_without_4f_moments": "ferrimagnetic", "kind_of_order_is_decided_in_this_method": false}, "notes_on_the_results": {"notes": ["The electrons settled in another state when they were calculated again.", "The remaining notes are on the crystal's structure and ground state.", "The magnetic order is undecided, since the lowest states are too close to rank with confidence.", "The gap depends on the order: in r²SCAN+rVV10 and on the same k-points, another state, with opposed spins and no net moment, has a gap that is 0.07 eV wider.", "A distortion to a lower symmetry strains the crystal by up to 0.5% and shifts atoms by up to 0.07 Å, which is averaged out in the structure that is given."]}, "run_times": {"this_calculation": ["Our DFT code, r²SCAN+rVV10 single point with electric field gradients, 2 runs (40 atoms, 32 k-points, spin-polarised): 16 min each on 16 vCPUs (AMD EPYC)."]}}